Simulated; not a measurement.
{"formula": "RuZnSn4", "space_group": "I4/mcm", "property": "plasma frequency and Fermi velocity", "method": {"name": "r²SCAN", "program": "The DFT code and BoltzTraP2 26.3.1", "known_error": "In our tests on 28 metals, its plasma frequencies missed the measured ones by 13% in the median and were mostly too high, most of all in the magnets Fe and FeSn, at 1.7 and 2.6 times the measured."}, "notes": ["BoltzTraP2 interpolated the bands from 3649 irreducible k-points. The sums over the Fermi surface are at 300 K, without spin–orbit coupling. The plasma frequency is Drude's, unscreened. All electrons are taken to have one mean free path λ, which isn't calculated. Correlations that make electrons heavier are left out.", "The remaining notes are on the crystal's structure and ground state.", "r²SCAN puts grey tin, the reference for Sn, about 0.1 eV per atom too far below white tin, the metal (against the real difference in Mehl et al., arXiv:2010.07168). So a metal's formation energy can be about 0.1 eV too high for each Sn atom, as our fit to measured intermetallics also finds, with a wide scatter. That changes its energy above the hull only where elemental Sn is a competing phase."], "values": {"plasma_frequency_eV": 2.16, "rms_fermi_velocity_1e5_m_per_s": 3.86, "resistivity_times_mean_free_path_1e-16_ohm_m2": 47.7, "lowest_plasma_frequency_eV": 1.8, "highest_plasma_frequency_eV": 2.75, "resistivity_times_mean_free_path_along_best_axis_1e-16_ohm_m2": 30.4, "resistivity_times_mean_free_path_along_worst_axis_1e-16_ohm_m2": 66.7}, "structure": {"cell": {"a": 6.781, "c": 10.928}, "sites": [["Ru", "4a", 0, 0, 0.25], ["Zn", "4c", 0, 0, 0], ["Sn", "16l", 0.1552, 0.6552, 0.1372]], "relaxed_in": "r²SCAN", "starting_structure": "a calculated one, made by putting other elements into a structure from the Materials Project or the Crystallography Open Database and relaxing it with the learned potential PET-OMat"}, "ground_state": {"method": "r²SCAN", "program": "dft", "energy_above_hull_meV_per_atom": 32, "magnetic_order": "none"}, "notes_on_the_results": {"notes": ["The plasma frequency is 1.80 eV in the ab plane and 2.75 along c, with a root mean square of 2.16. On their own k-mesh, these sums have 0.25 states per eV and atom at the Fermi level.", "The resistivity times λ is 66.7 × 10⁻¹⁶ Ω m² in the ab plane and 30.4 along c, with a harmonic mean of 47.7."]}, "run_times": {"this_property": ["r²SCAN single point with band energies (12 atoms, 200 k-points, bands at 40 k-points): 23 s on 4 vCPUs (AMD EPYC).", "r²SCAN single point with band energies, 11 runs (12 atoms, 200 k-points): from 13 s (bands at 84 k-points) to 72 s (bands at 1,824 k-points) on 16 vCPUs (AMD EPYC), summing to 6.7 min.", "BoltzTraP2, band interpolation and Boltzmann transport, 5 runs (12 atoms, 5 bands): from 5 s (40 irreducible k-points) to 14 s (1,352 irreducible k-points) on 4 vCPUs (Intel Xeon), summing to 36 s.", "BoltzTraP2, band interpolation and Boltzmann transport (12 atoms, 5 bands, 3,649 irreducible k-points): 58 s on 32 vCPUs (Intel Xeon).", "Together these used 2.4 vCPU-hours."]}}